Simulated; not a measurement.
{"material": "bilayer BiOCl", "family": "bilayers of layered halides, oxides and other crystals", "design": {"layer": "BiOCl"}, "joint": "bilayer BiOCl", "method": "Two layers in vacuum, at 0 K, with their atoms and lattice relaxed in r²SCAN+rVV10 (PAW, 500 eV, and 700 eV for the lattice). They are also pressed up to 1.2 Å closer and relaxed again, and the lower minimum is kept. Stiffnesses are those between the layers' centres of mass, with each plane of atoms free to move as a whole, and that for shear is the mean of two directions. The parted layers keep the joint's lattice. Where a crystal has two unlike gaps that alternate, only one is calculated. Band gaps are found on a k-mesh, where any spin–orbit shift is r²SCAN's, and any shift to HSE06 is interpolated from a mesh that may be coarser. Energies and forces have no spin–orbit coupling or dipole correction. No other stacking, magnetic order or charge-density wave is sought.", "check_against_measurements": {"summary": "The gap was compared with those of 43 bulk crystals (Crystallography Open Database), 36 of them with halogens outermost. On the 40 that gave a value it was 0.02 Å too wide on average, and 0.11 Å off in a change between two of them, against 1.0 Å for predicting none. Only three had gaps under 2 Å, which came out about 0.16 Å too narrow, and without them the error is 0.09 Å against 0.46. All but one had at most 8 atoms in a layer's cell, as only half of the list does. The comparison leaves out hydroxides, which are unchecked, and five layers with pnictogens outermost that had been compared earlier, one of which was 1.1 Å wider than its bulk crystal. The stiffnesses were compared with 13 crystals' each, nearly all from a bulk crystal's elastic constants or vibrations, which needn't be a bilayer's. A change in the shear stiffness was off by a factor of 2.3, against 2.7 for predicting none, and one in the normal stiffness by a factor of 2.6, which is no better than predicting none. Without that same pnictogen the factors are 1.5 and 1.9. The work of separation is unchecked.", "properties": {"gap between the layers": {"bar": "met", "least_change_taken_as_resolved": "0.35 Å"}}, "failed": {"normal stiffness": "an error in a change of 0.96 in the logarithm, against a bar of 0.25 and 0.88 for predicting no change"}}, "start": "The layers began as they lie in a measured crystal, of space group 129 (the Crystallography Open Database's entry 4509949; Biswas et al., Crystal Growth & Design, 2013). Their gap began at 2.16 Å. Once relaxed, they were pressed 1.0 Å closer and relaxed again, which led to the same energy, within 0.002 J/m².", "spins": "The calculation has no spin polarisation.", "k_mesh": [14, 14], "values": {"normal_stiffness_GPa_per_nm": 73.2, "breathing_mode_per_cm": 26.6, "breathing_mode_share_of_rigid_motion": 0.99, "shear_stiffness_GPa_per_nm": 35.4, "shear_modes_per_cm": [18.4, 18.4], "gap_between_outermost_nuclei_angstrom": 2.227, "nearest_atoms": "Cl–Cl", "nearest_distance_angstrom": 3.53, "work_of_separation_J_per_m2": 0.403, "rigid_pull_angstrom_and_J_per_m2": [[-0.3595, 0.0952], [-0.1795, 0.0188], [0.0005, 0.0], [0.1805, 0.0123], [0.3605, 0.0406], [0.5405, 0.0758], [0.7205, 0.1127], [0.9005, 0.1485], [1.0805, 0.1815]], "one_layer_as_it_lies_in_the_joint": {"method": "HSE06 plus r²SCAN's spin–orbit shift", "band_gap_eV": 3.43}, "bilayer": {"method": "HSE06 plus r²SCAN's spin–orbit shift", "band_gap_eV": 3.34}}, "structure_before_relaxing": {"lattice_angstrom": [[3.886, 0.0, 0.0], [0.0, 3.886, 0.0], [0.0, 0.0, 27.0]], "symbols": ["Bi", "Bi", "O", "O", "Cl", "Cl", "Bi", "Bi", "O", "O", "Cl", "Cl"], "positions_angstrom": [[1.943, 0.0, 11.082], [0.0, 1.943, 8.569], [0.0, 0.0, 9.826], [1.943, 1.943, 9.826], [0.0, 1.943, 12.418], [1.943, 0.0, 7.233], [1.943, 0.0, 18.431], [0.0, 1.943, 15.918], [0.0, 0.0, 17.174], [1.943, 1.943, 17.174], [0.0, 1.943, 19.767], [1.943, 0.0, 14.582]], "layer": [0, 0, 0, 0, 0, 0, 1, 1, 1, 1, 1, 1]}, "structure": {"lattice_angstrom": [[3.8672, 0.0, 0.0], [0.0, 3.8672, 0.0], [0.0, 0.0, 27.0]], "symbols": ["Bi", "Bi", "O", "O", "Cl", "Cl", "Bi", "Bi", "O", "O", "Cl", "Cl"], "positions_angstrom": [[1.934, 0.0, 11.042], [0.0, 1.934, 8.521], [0.0, 0.0, 9.781], [1.934, 1.934, 9.781], [0.0, 1.934, 12.386], [1.934, 0.0, 7.142], [1.934, 0.0, 18.478], [0.0, 1.934, 15.958], [0.0, 0.0, 17.218], [1.934, 1.934, 17.218], [0.0, 1.934, 19.857], [1.934, 0.0, 14.613]], "layer": [0, 0, 0, 0, 0, 0, 1, 1, 1, 1, 1, 1]}, "run_times": ["r²SCAN+rVV10 relaxation of the lattice in the DFT code, 2 runs (12 atoms): 88 to 101 s each on 16 vCPUs (AMD EPYC, Intel Xeon).", "r²SCAN+rVV10 relaxation (12 atoms): 9 s on 16 vCPUs (AMD EPYC).", "r²SCAN+rVV10 relaxation, 2 runs (6 atoms): 53 s each on 4 vCPUs (AMD EPYC).", "r²SCAN+rVV10 single points, 7 runs (12 atoms): 9 to 185 s each on 16 vCPUs (AMD EPYC, Intel Xeon).", "r²SCAN+rVV10 band edges, 4 runs (6 to 12 atoms): 4 to 8 s each on 16 vCPUs (AMD EPYC).", "r²SCAN spin–orbit band edges, 2 runs (6 to 12 atoms): 17 to 31 s each on 16 vCPUs (AMD EPYC).", "HSE06 band edges, 2 runs (6 to 12 atoms): 20 to 50 s each on 16 vCPUs (AMD EPYC)."]}